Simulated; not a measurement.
{"formula": "K3AlSb2", "space_group": "Ibam", "property": "spin–orbit splittings at the band edges", "method": {"name": "r²SCAN with spin–orbit coupling", "program": "dft", "known_error": "In our tests on 11 semiconductors with no atom heavier than tellurium, r²SCAN's split-off energies were typically 5% under the measured ones (in Carrier and Wei, arXiv:cond-mat/0403409), while its gaps are usually too narrow, and its spin splittings have had only one test against measurement (Sakano et al., arXiv:1205.3005)."}, "notes": ["The bands, and so the gap, were made self-consistent with spin–orbit coupling, with no atom moved.", "The crystal has an inversion, which with time reversal keeps every level twofold, so no band's spins are split.", "Coordinates of k are in the reciprocal axes of the conventional cell.", "The remaining notes are on the crystal's structure and ground state.", "The gap in r²SCAN+rVV10 is typically 20 to 30% too narrow, by our tests."], "structure": {"cell": {"a": 8.394, "b": 14.85, "c": 7.105}, "sites": [["K", "4a", 0, 0, 0.25], ["K", "8j", 0.1977, 0.3234, 0], ["Al", "4b", 0.5, 0, 0.25], ["Sb", "8j", 0.1857, 0.5941, 0]], "relaxed_in": "r²SCAN+rVV10", "starting_structure": "a calculated one, made by putting other elements into a structure from the Materials Project or the Crystallography Open Database and relaxing it with the learned potential PET-OMat"}, "values": {"r²SCAN_gap_without_the_coupling_eV": 1.28, "r²SCAN_gap_with_the_coupling_eV": 1.28, "valence_top_at": "zone-boundary point k = (0, 1, 0)", "conduction_bottom_at": "near k = (0, 1, 0.33)", "valence_spin_splitting_meV": 0, "valence_spin_splitting_coefficient_α_eV_Å": 0, "conduction_spin_splitting_meV": 0, "conduction_spin_splitting_coefficient_α_eV_Å": 0}, "ground_state": {"method": "r²SCAN+rVV10", "program": "dft", "energy_above_hull_meV_per_atom": 0, "magnetic_order": "none"}, "notes_on_the_results": {"notes": ["Without the coupling, neither edge is a threefold level that lies clear of the other bands, so no split-off energy is given."]}, "run_times": {"this_property": ["r²SCAN single point, 2 runs (12 atoms): 5 s (24 k-points) and 7 s (96 k-points) on 4 vCPUs (AMD EPYC).", "r²SCAN single point with band energies (12 atoms, 24 k-points, bands at 59 k-points): 5 s on 16 vCPUs (AMD EPYC).", "r²SCAN single point with band energies (12 atoms, 24 k-points, bands at 23 k-points): 7 s on 4 vCPUs (AMD EPYC).", "r²SCAN+SOC single point with band energies (12 atoms, 24 k-points, with a search for the band edges over many further k-points): 42 s on 16 vCPUs (Intel Xeon).", "Together these used 14 vCPU-minutes."]}}